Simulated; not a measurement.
{"formula": "Ca3ZnGe5O14", "space_group": "P321", "property": "relaxed structure and formation energy", "method": {"name": "r²SCAN", "program": "dft", "known_error": "On oxides and halides in our tests, it missed measured formation enthalpies by 0.07 eV per atom and volumes by 1% on average. Its competing phases and elements may have used any of our builds. Put on one zero, their energies agreed within 0.13 meV per atom in nine of ten, but about one magnetic run in fifty ended in another state."}, "notes": ["A learned potential took the relaxation's first steps, and DFT finished it. No distortion of lower symmetry was looked for, except any that an order of spins or orbitals brings, so the crystal may be unstable against one.", "The hull is built from a list of measured and predicted phases of these elements, in the same method. Most of those were relaxed by a learned potential and then loosely by DFT, which in a few left the potential's cell as it was.", "A label such as Ge1 counts that element's sites, in the structure's order.", "The formation energy is relative to fcc Ca, hcp Zn, diamond Ge and O₂ molecules.", "Our list of phases has no other structure of this formula, so none was compared.", "The gap in r²SCAN is typically 20 to 30% too narrow, by our tests."], "values": {"formation_energy_eV_per_atom": -2.26, "energy_above_hull_meV_per_atom": 25, "cohesive_energy_eV_per_atom": 5.17, "band_gap_eV": 3.26, "gap_is_direct": false, "least_direct_gap_eV": 3.33, "density_g_per_cm3": 4.55, "volume_Å3_per_atom": 12.26, "magnetic_order": "none", "dimensions_of_bonding": 3, "is_polar": false, "nearest_neighbours_Å": {"Ge–O": 1.71, "Zn–O": 2.09, "Ca–O": 2.3}, "neighbours": {"Ca": "8 O at 2.30 to 2.88 Å", "Zn": "6 O at 2.09 Å [ZnO₆ octahedron, angles 85 to 105°]", "Ge1 and Ge2": "4 O at 1.71 to 1.83 Å [GeO₄, with angles of 97 to 135°]", "O1": "1 Ge at 1.71 Å and 3 Ca at 2.59 Å", "O2": "1 Ge at 1.73 Å, 1 Zn at 2.09 Å and 1 Ca at 2.30 Å", "O3": "2 Ge at 1.78 and 1.83 Å (119° apart) and 2 Ca at 2.44 and 2.88 Å"}, "shortest_distances_of_other_pairs_Å": {"Ge–Ge": 3.11, "Zn–Ge": 3.18, "Ca–Zn": 3.32, "Ca–Ge": 3.42}, "lowest_mixture_of_other_formulas": [{"formula": "CaGe2O5", "space_group": "Pbam", "share_of_atoms": 0.522, "formation_energy_eV_per_atom": -2.285, "structure_is_from": "the Materials Project"}, {"formula": "CaGeO3", "space_group": "I4_1/a", "share_of_atoms": 0.326, "formation_energy_eV_per_atom": -2.536, "structure_is_from": "the Materials Project"}, {"formula": "Zn2GeO4", "space_group": "P4_122", "share_of_atoms": 0.152, "formation_energy_eV_per_atom": -1.753, "structure_is_from": "Alexandria"}], "energy_above_that_mixture_meV_per_atom": 25}, "structure": {"cell": {"a": 8.013, "c": 5.071}, "sites": [["Ca", "3e", 0.4138, 0, 0], ["Zn", "1a", 0, 0, 0], ["Ge", "2d", "1/3", "2/3", 0.5229], ["Ge", "3f", 0.7598, 0, 0.5], ["O", "2d", "1/3", "2/3", 0.1864], ["O", "6g", 0.0845, 0.2318, 0.258], ["O", "6g", 0.1434, 0.6797, 0.6848]], "relaxed_in": "r²SCAN", "before_relaxation": {"source": "a calculated one from the Alexandria database", "space_group": "P321", "cell": {"a": 8.117, "c": 5.133}, "sites": [["Ca", "3e", 0.413, 0, 0], ["Zn", "1a", 0, 0, 0], ["Ge", "2d", "1/3", "2/3", 0.5217], ["Ge", "3f", 0.7593, 0, 0.5], ["O", "2d", "1/3", "2/3", 0.1862], ["O", "6g", 0.0854, 0.2326, 0.2582], ["O", "6g", 0.1431, 0.6784, 0.6856]]}}, "notes_on_the_results": {"notes": ["Through its 8 O, Ca shares edges with 4 Ca, 1 Zn and 2 Ge, and corners with 8 Ge. Through its 6 O, Zn shares edges with 3 Ca, and corners with 6 Ge. Through its 4 O, Ge1 shares edges with 3 Ca, and corners with 3 Ca and 3 Ge (Ge–O–Ge 119°). Through its 4 O, Ge2 shares corners with 6 Ca, 2 Zn and 2 Ge (Ge–O–Ge 119°).", "The CaGe₂O₅ in the mixture lies 2 meV per atom below a measured form, which is in space group P-1 (COD 8103645).", "The Zn₂GeO₄ in the mixture lies 8 meV per atom below a measured form, which is in space group R-3 (COD 9014631).", "The relaxed crystal is itself among the listed phases, one from the Materials Project, and the Materials Project or the COD lists a sample in its space group.", "No moments survive from a start with parallel spins.", "The band gap is indirect, from a point near k = (0, 0, 0.17) to Γ. At their nearest, the two edges' k-points lie 0.22 Å⁻¹ apart. The least direct gap lies at a point near k = (0, 0, 0.02). Here k is in the reciprocal axes of the conventional cell."]}, "run_times": {"relaxation_and_ground_state": ["The learned potential PET-MAD, first guess at the structure, which DFT may not use (23 atoms): 15 s on 4 vCPUs (AMD EPYC).", "r²SCAN single point, 2 runs (23 atoms): 38 s (36 k-points, spin-polarised) and 39 s (180 k-points) on 4 vCPUs (AMD EPYC).", "r²SCAN relaxation (23 atoms, 36 k-points, 5 steps): 36 s on 4 vCPUs (AMD EPYC).", "r²SCAN single point with band energies (23 atoms, 36 k-points, bands at 58 k-points): 20 s on 16 vCPUs (AMD EPYC).", "r²SCAN single point with band energies, 2 runs (23 atoms, 36 k-points): 23 s (bands at 9 k-points) and 24 s (bands at 13 k-points) on 4 vCPUs (AMD EPYC).", "Together these used 17 vCPU-minutes."]}}